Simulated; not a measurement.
{"formula": "Sc6NS5", "space_group": "C2/m", "property": "plasma frequency and Fermi velocity", "method": {"name": "r²SCAN", "program": "The DFT code and BoltzTraP2 26.3.1", "known_error": "In our tests on 28 metals, its plasma frequencies missed the measured ones by 13% in the median and were mostly too high, most of all in the magnets Fe and FeSn, at 1.7 and 2.6 times the measured."}, "notes": ["BoltzTraP2 interpolated the bands from 831 irreducible k-points. The sums over the Fermi surface are at 300 K, without spin–orbit coupling. The plasma frequency is Drude's, unscreened. All electrons are taken to have one mean free path λ, which isn't calculated. Correlations that make electrons heavier are left out."], "structure": {"cell": {"a": 6.263, "b": 10.847, "c": 6.259, "beta": 109.44}, "sites": [["Sc", "4i", 0.2235, 0, 0.7746], ["Sc", "8j", 0.2235, 0.149, 0.2233], ["N", "2a", 0, 0, 0], ["S", "2d", 0, 0.5, 0.5], ["S", "4g", 0, 0.3336, 0], ["S", "4h", 0, 0.1714, 0.5]], "relaxed_in": "r²SCAN", "starting_structure": "a calculated one from the Alexandria database"}, "values": {"plasma_frequency_eV": 3.62, "rms_fermi_velocity_1e5_m_per_s": 4.37, "resistivity_times_mean_free_path_1e-16_ohm_m2": 17.2, "lowest_plasma_frequency_eV": 3.19, "highest_plasma_frequency_eV": 3.95, "resistivity_times_mean_free_path_along_best_axis_1e-16_ohm_m2": 15.2, "resistivity_times_mean_free_path_along_worst_axis_1e-16_ohm_m2": 21.0}, "ground_state": {"method": "r²SCAN", "program": "dft", "energy_above_hull_meV_per_atom": 52, "magnetic_order": "none"}, "notes_on_the_results": {"notes": ["The plasma frequency is 3.95 eV at 9° from the normal to the bc plane, 3.69 along b and 3.19 at 9° from c, with a root mean square of 3.62. On their own k-mesh, these sums have 0.44 states per eV and atom at the Fermi level.", "The resistivity times λ is 15.2 × 10⁻¹⁶ Ω m² at 6° from the normal to the bc plane, 16.4 along b and 21.0 at 6° from c, with a harmonic mean of 17.2."]}, "run_times": {"this_property": ["r²SCAN single point with band energies, 5 runs (12 atoms, 240 k-points): from 12 s (bands at 129 k-points) to 22 s (bands at 831 k-points) on 16 vCPUs (AMD EPYC), summing to 85 s.", "BoltzTraP2, band interpolation and Boltzmann transport, 3 runs (12 atoms, 6 bands): from 5 s (129 irreducible k-points) to 7 s (831 irreducible k-points) on 4 vCPUs (AMD EPYC), summing to 17 s.", "Together these used 24 vCPU-minutes."]}}